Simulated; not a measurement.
{"formula": "LaBi3Se6", "space_group": "P2_1/m", "property": "point defect", "of": {"defect": "La on Bi's site", "site": ["Bi", "2e", 0.9711, 0.25, 0.6905]}, "method": {"name": "r²SCAN+rVV10 supercell at one k-point, searched from several starting structures in PBEsol, corrected for its size, and set against HSE06's band edges", "program": "VASP 6.6.1, with our DFT code for the band edges and the permittivity, and pydefect 0.10.1 for the correction"}, "notes": ["Charges from +2 to −2 were calculated, in a supercell of 60 atoms whose images lie 12.1 Å apart. There, at one mean-value k-point, away from Γ, VASP relaxed 18 defect structures with PBEsol, and then, with r²SCAN+rVV10, the best at each charge that the defect held. A relaxation stops, often at its first step in the second functional, once it is predicted to gain under 4 meV more in the first or 8 meV in the second, and that gain is counted. One that runs out of steps may have up to 50 meV left. The size correction (after Kumagai and Oba) uses a static permittivity of 24 to 43 by axis. Of three sites it is on the one that is lowest at a charge of 0, by 0.12 and 0.22 eV in PBEsol. Its other charges were started only there, and on another site its levels may differ.", "Where La has a partly filled d or f shell, its levels are less sure, since r²SCAN misplaces such a shell.", "An electron that might trap itself beside it wasn't sought. Only the nearest neighbours are listed, so longer bonds may be left out.", "The remaining notes are on the crystal's structure and ground state.", "Without spin–orbit coupling, the gap in r²SCAN+rVV10 of a compound of Pb, Bi or Po can be far wider than the real one, as it is in PbTe and Bi₂Te₃.", "With spin–orbit coupling a gap in r²SCAN+rVV10 is usually too narrow, so it needn't be nearer the real one than the gap without."], "caution": "The crystal's structure or ground state is in some doubt; see the notes after the results.", "structure": {"cell": {"a": 12.213, "b": 4.164, "c": 12.117, "beta": 108.36}, "sites": [["La", "2e", 0.1918, 0.25, 0.0419], ["Bi", "2e", 0.3385, 0.25, 0.4434], ["Bi", "2e", 0.5978, 0.25, 0.1505], ["Bi", "2e", 0.9711, 0.25, 0.6905], ["Se", "2e", 0.1193, 0.25, 0.4758], ["Se", "2e", 0.2439, 0.25, 0.8015], ["Se", "2e", 0.5723, 0.25, 0.3958], ["Se", "2e", 0.6065, 0.25, 0.9229], ["Se", "2e", 0.7701, 0.25, 0.7508], ["Se", "2e", 0.9669, 0.25, 0.1111]], "relaxed_in": "r²SCAN+rVV10", "starting_structure": "a calculated one from the Alexandria database"}, "values": {"host_band_gap_eV": 1.57, "stable_charges": [0], "transition_levels": [], "formation_energy_with_fermi_level_at_valence_band_top_eV": {"+2": 0.25, "0": 0.07}, "formation_energy_with_fermi_level_in_mid_gap_eV": 0.07, "growth_for_these_energies": {"favours_the_defect": "most", "chemical_potentials_from_elements_at_0_K_eV": {"La": -4.79, "Bi": 0.0}, "in_equilibrium_with": ["solid Bi₂Se₃ from the Materials Project", "solid La₂Se₃ (structure by analogy)"]}}, "ground_state": {"method": "r²SCAN+rVV10", "program": "our DFT code", "energy_above_hull_meV_per_atom": 3, "magnetic_order": "none"}, "notes_on_the_results": {"notes": ["Aligned by the mean electrostatic potential, HSE06's valence-band top lies 0.18 eV below r²SCAN+rVV10's, and its conduction-band bottom 0.10 eV above r²SCAN+rVV10's, whose gap is 1.29 eV with the supercell's settings. These values leave out spin–orbit coupling, which narrows the ground state's gap by 0.72 eV. Unless it is said below, a deep level stays put while those edges move, so its depth changes by that edge's shift.", "The defect is neutral at every Fermi level, with no level in the gap. No positive state was found to be stable in the gap (though the crossing (+2/0) lies only 0.09 eV inside the valence band).", "At a charge of 0, it has 7 Se at 3.00 to 3.31 Å, where Bi had 6 Se at 2.77 to 3.18 Å, and lies 0.3 Å off the site.", "At a charge of +2 it or the atoms near it can rearrange, but the best such structure that was found misses being stable by 0.18 eV where it comes nearest: it has 6 Se at 2.90 to 3.19 Å, where Bi had 6 Se at 2.77 to 3.18 Å (of which 1 Se is now 3.80 Å away), and lies 0.5 Å off the site, and two Se have formed a bond of 2.41 Å.", "These energies put the crystal 3 meV per atom above its competing phases of other formulas, which is within the functional's error, so it is taken as level with them, which narrows the chemical potentials' range or fixes them.", "The remaining notes are on the crystal's structure and ground state.", "The ground state's band edges weren't searched for again with spin–orbit coupling, so its gap with that may be too wide."], "on_the_method": {"known_error": "This sort of defect wasn't checked systematically, but donors' levels deeper than 0.1 eV were 0.4 eV from measured ones on average, and anion vacancies' 0.6 eV; formation energies were 0.5 eV off for Schottky and Frenkel pairs, nearly all in halides, and a like calculation of neutral oxygen vacancies was 0.8 eV off."}}, "run_times": {"this_property": ["Our DFT code, r²SCAN single point (20 atoms, 18 k-points): 16 s on 4 vCPUs (AMD EPYC).", "Our DFT code, r²SCAN single point (20 atoms, 81 k-points): 19 s on 16 vCPUs (Intel Xeon).", "Our DFT code, r²SCAN single point with band energies, 2 runs (20 atoms, 18 k-points): 16 s (bands at 34 k-points) and 33 s (bands at 67 k-points) on 16 vCPUs (AMD EPYC).", "Our DFT code, r²SCAN single point with band energies, 2 runs (20 atoms): 26 s (18 k-points, bands at 11 k-points) and 33 s (36 k-points, bands at 4 k-points) on 4 vCPUs (AMD EPYC).", "Our DFT code, HSE06 single point with band energies (20 atoms, 36 k-points, bands at 4 k-points): 94 min on 32 vCPUs (AMD EPYC).", "Our DFT code, r²SCAN DFPT Γ-point phonons, permittivity and Born charges with their ground state (20 atoms, 48 k-points, further k-points of its own for the field's response): 6.4 min on 16 vCPUs (AMD EPYC).", "pydefect, finite-size charge corrections, 15 runs: 2 to 3 s each on 4 vCPUs (AMD EPYC), summing to 35 s.", "Its runs, timed or not, include those on the perfect crystal, and any on an element, but not those behind its hull of competing phases."]}}